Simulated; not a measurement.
{"title": "The binding of Co–N pairs in CuAl₂", "host": {"structure": "the θ phase", "space_group": "I4/mcm (140)", "sites_in_the_supercell": 96, "its_shortest_side_Å": 12.0}, "method": "Plane-wave PAW DFT in VASP 6.6.1, at 0 K and with no zero-point energy, in one periodic supercell of the ideal crystal. The learned potential PET-MAD proposed starts, and r²SCAN relaxed them. PBEsol and RPBE are single points on those structures, scaled to each one's own volume, and might themselves prefer others. All three share r²SCAN's corrections for a denser k-mesh and for elastic images. Relaxations were at a fixed lattice, at 420 eV on a 2×2×2 shifted mesh. The pairs' began shaken, and any symmetry that they nearly ended with was then made exact. The guests' values are from final single points at 500 eV, on a 4×4×4 shifted mesh, with Gaussian smearing of 0.2 eV extrapolated to none. The denser mesh is 6×6×6 shifted, with r²SCAN's density held, so VASP warns of its stress and forces, which aren't used. The ratios of the host's axes are r²SCAN's in our DFT code, another code. The potential relaxed 33 placings of the pair, and r²SCAN 3 of those: the nearest few, and the potential's lowest. So a lower form, or a bound one further apart, can have been missed. Sites are compared without the correction for images, in the limit where the host is rich in Al, and another composition can favour another site. Alone, Co was relaxed with spin. No lone moment over 0.15 μB lasted, so the pairs were first relaxed without spin, and their final points started with moments of one sign. A run with spin began with a few cycles of PBEsol+U, which aren't meant to converge, so that its moments started full. No value has a U.", "definitions": "A binding energy is the total energy of the two lone guests' cells, less that of the pair's cell and the perfect one, so it's positive where they attract. It's corrected for each cell's elastic energy with its periodic images, by point dipoles in an anisotropic continuum, from r²SCAN's stresses and stiffness in all three methods. Each guest is on the site that r²SCAN found lowest for it alone, of those listed as tried, and may shift in a pair. Only the lowest place of each sort is given, and another, such as a second kind of void, can lie within 0.03 eV. The host lacks only the atoms that the guests replace. No further vacancy, antisite or third guest takes part, and nothing precipitates, though any of those may lie far lower. Spins are collinear, with no spin–orbit coupling. A relaxation volume is that by which the free crystal would swell, and a moment is that in the atom's own sphere. A guest's neighbours are the host's atoms up to 0.35 Å beyond its nearest. A lone guest's offset of under 0.1 Å from its site may only be left from a shaken start.", "lab_check": "Pairs in compounds haven't been checked against measurements.", "known_errors": "The cell's size is probably the largest error. Going from 108 to 256 atoms moved r²SCAN's binding energy of the closest pair by 0.004 eV (2%) for Al–Al in Cu and 0.005 (10%) for Cu–Cu in Al, but by 0.08 (48%) for Ti–O in Al, whose greatest fell by 0.06 (60%). So one of under about 0.1 eV may be the cell's, even where the methods agree. Relaxing at the coarser settings can leave 0.02 eV, which is 20% of a weak binding of 0.1 eV. In five cases, denser meshes moved r²SCAN's by up to 0.024 eV (at most 14% of a case's largest), and the other two methods', with the shared correction, by up to 0.04 (at most 42%). In two, a higher cutoff with harder datasets moved them by up to 0.008 eV (5%). Those tests moved a lone guest's relaxation volume by up to 1.3 Å³ (20%). A harder search with the same potential, from another seed, found no lower pair in 6 of 6 cases. All these tests were in Al or Cu, but for one of the self-consistent mesh in Mo. Halving the smearing moves a binding energy by 0.005 eV on average (5% of a weak one), and by up to 0.025. No second code has repeated these values.", "host's_volume_per_atom_Å³": {"r²SCAN": 14.35, "PBEsol": 14.46, "RPBE": 15.27}, "lone_guests_in_r²SCAN": {"Co": {"site": "in place of Cu", "other_sites_tried_eV_above_it": {"in place of Al": 1.8}, "neighbours_Å": "2 Cu at 2.43, 8 Al at 2.47", "off_its_site_Å": 0.0, "Bader_charge": -3.19, "moment_μB": 0.0, "relaxation_volume_Å³": -3.3, "principal_elastic_dipoles_eV": [-2.7, -2.2, -2.2]}, "N": {"site": "between the sites", "other_sites_tried_eV_above_it": {"between the sites, 3.0 Å from a vacancy of Al": 1.09, "between the sites, 2.8 Å from a vacancy of Cu": 0.42}, "neighbours_Å": "4 Al at 1.89", "Bader_charge": -2.41, "relaxation_volume_Å³": 6.1, "principal_elastic_dipoles_eV": [0.7, 6.4, 6.4]}}, "pairs": [{"distance_Å": 3.16, "binding_energy_eV": {"r²SCAN": -0.092, "PBEsol": -0.088, "RPBE": -0.072}, "of_which_the_corrections_eV": {"for_images": -0.01, "to_the_densest_mesh": 0.02}, "r²SCAN": {"shared_neighbours": 2, "change_in_relaxation_volume_Å³": 0.5, "host's_largest_move_Å": 0.18, "Co": {"neighbours_Å": "2 Cu at 2.43, 2 Al at 2.44, 2 Al at 2.46, 2 Al at 2.48, 2 Al at 2.54", "off_its_site_Å": 0.09, "Bader_charge": -3.08, "moment_μB": 0.0}, "N": {"neighbours_Å": "2 Al at 1.88, 2 Al at 1.90", "Bader_charge": -2.4, "moment_μB": 0.0}}}, {"distance_Å": 3.81, "binding_energy_eV": {"r²SCAN": 0.047, "PBEsol": 0.052, "RPBE": 0.049}, "of_which_the_corrections_eV": {"for_images": -0.012, "to_the_densest_mesh": 0.018}, "r²SCAN": {"shared_neighbours": 1, "change_in_relaxation_volume_Å³": -0.2, "host's_largest_move_Å": 0.16, "Co": {"neighbours_Å": "1 Cu at 2.43, 1 Al at 2.44, 1 Cu at 2.44, 2 Al at 2.46, 5 Al at 2.49", "off_its_site_Å": 0.02, "Bader_charge": -3.2, "moment_μB": 0.0}, "N": {"neighbours_Å": "2 Al at 1.89, 2 Al at 1.90", "Bader_charge": -2.4, "moment_μB": 0.0}}}, {"distance_Å": 5.68, "binding_energy_eV": {"r²SCAN": -0.009, "PBEsol": -0.003, "RPBE": 0.001}, "of_which_the_corrections_eV": {"for_images": -0.013, "to_the_densest_mesh": 0.012}, "r²SCAN": {"shared_neighbours": 0, "change_in_relaxation_volume_Å³": 0.1, "host's_largest_move_Å": 0.17, "Co": {"neighbours_Å": "1 Cu at 2.43, 1 Cu at 2.45, 1 Al at 2.46, 5 Al at 2.47, 2 Al at 2.48", "off_its_site_Å": 0.01, "Bader_charge": -3.23, "moment_μB": 0.0}, "N": {"neighbours_Å": "4 Al at 1.89", "Bader_charge": -2.41, "moment_μB": 0.0}}}], "greatest_binding_energy_of_these_eV": {"r²SCAN": 0.047, "PBEsol": 0.052, "RPBE": 0.049}, "the_methods'_agreement": {"the_closest_form": "repels in r²SCAN, PBEsol and RPBE", "each_method's_lowest_form": "attracts in r²SCAN, PBEsol and RPBE", "methods_that_prefer_another_form_than_r²SCAN's_by_over_0.02_eV": "none"}, "pairing_constant": {"about": "The number of pairs over the product of the lone guests' numbers, all three counted per host atom, in a dilute solution at equilibrium. It's summed over the listed forms that bind, each by its number of orientations, and has no vibrational or magnetic entropy, so it's good only to an order of magnitude at best. It's less sure where a lone guest rattles on its site, as F does in Cu, whose 24 orientations could as well count as one. The guests may not move fast enough to reach it.", "log10_at_100_°C": {"r²SCAN": 2.0, "PBEsol": 2.1, "RPBE": 2.1}, "log10_at_400_°C": {"r²SCAN": 1.7, "PBEsol": 1.8, "RPBE": 1.9}}, "atoms_near_r²SCAN's_lowest_pair_Å": "Co 0.00 0.00 0.00; N 2.97 -0.02 2.39; Al 4.05 -1.06 3.54; Al 1.93 1.04 3.57; Al 4.04 1.05 1.24; Al 1.88 -1.00 1.19; Cu -0.11 0.00 2.42; Cu -0.02 -0.01 -2.44; Al 0.82 2.04 1.10; Al 1.97 0.91 -1.17; Al 0.90 -1.99 -1.18; Al -0.95 -1.99 1.15; Al -0.94 1.97 -1.19; Al -2.00 -0.92 -1.17; Al -2.02 0.93 1.12; Cu 2.97 -3.08 2.38; Cu 2.97 3.07 2.38; Cu 6.08 -0.01 2.39; Al 0.85 -2.14 3.66; Al 5.12 -2.15 1.14; Al 5.12 2.13 3.64", "run_times": ["a reference's energy against its size, by r²SCAN in VASP, 3 runs (4 to 6 atoms): 88 to 1,612 s each on 32 vCPUs (AMD EPYC).", "a reference's energy against its size, by PBEsol in VASP (6 atoms): 805 s on 32 vCPUs (AMD EPYC).", "a reference's energy against its size, by RPBE in VASP (6 atoms): 822 s on 32 vCPUs (AMD EPYC).", "a relaxation by r²SCAN at the quick settings, in VASP, 14 runs (96 to 97 atoms): 474 to 8,352 s each on 32 vCPUs (AMD EPYC, Intel Xeon).", "the strained host, for its stiffness, by r²SCAN in VASP, 6 runs (6 atoms): 891 to 1,284 s each on 32 vCPUs (AMD EPYC).", "tests of the perfect cell for a distortion and a moment, by r²SCAN in VASP (96 atoms): 3,405 s on 32 vCPUs (Intel Xeon).", "a single point by r²SCAN at the final settings, and on a denser mesh with its density held, in VASP, 11 runs (96 to 97 atoms): 1,790 to 66,127 s each on 32 vCPUs (AMD EPYC, Intel Xeon).", "a search with the learned potential PET-MAD, 9 runs: 43 to 240 s each on 8 vCPUs (AMD EPYC, AMD EPYC 9755, Intel Xeon).", "a single point at the final settings, in VASP, with no result as it passed its time limit: 57,604 s on 32 vCPUs (AMD EPYC).", "a single point by PBEsol at the final settings, in VASP, 6 runs (96 to 97 atoms): 481 to 3,228 s each on 32 vCPUs (AMD EPYC, Intel Xeon).", "a single point by RPBE at the final settings, in VASP, 6 runs (96 to 97 atoms): 764 to 5,298 s each on 32 vCPUs (AMD EPYC, Intel Xeon)."]}